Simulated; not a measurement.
{"formula": "K4Os2O9", "space_group": "C2", "property": "relaxed structure and formation energy", "method": {"name": "r²SCAN", "program": "dft", "known_error": "On oxides and halides in our tests, it missed measured formation enthalpies by 0.07 eV per atom and volumes by 1% on average. Its competing phases and elements may have used any of our builds. Put on one zero, their energies agreed within 0.13 meV per atom in nine of ten, but about one magnetic run in fifty ended in another state."}, "notes": ["DFT took every step of the relaxation. No distortion of lower symmetry was looked for, except any that an order of spins or orbitals brings, so the crystal may be unstable against one.", "The values with spin–orbit coupling rest on a further run, with no atom moved and the spins started along c. All the others leave it out.", "The hull is built from a list of measured and predicted phases of these elements, in the same method. Most of those were relaxed by a learned potential and then loosely by DFT, which in a few left the potential's cell as it was.", "In our tests the cohesive energies of 22 transition metals missed by 0.4 eV per atom on average, and a compound carries its elements' errors in proportion.", "A label such as K1 counts that element's sites, in the structure's order.", "The formation energy is relative to bcc K, hcp Os and O₂ molecules.", "Its gap is called direct or indirect in the zone of the magnetic cell, which is twice as large as the crystal's primitive cell and folds its bands.", "The magnetic orders were compared without spin–orbit coupling, which is strong on Os, and can change which is lowest.", "r²SCAN can choose the wrong magnetic order, or give one to a crystal that really has none."], "caution": "Some of these results are doubtful; see the notes after them.", "values": {"formation_energy_eV_per_atom": -1.529, "energy_above_hull_meV_per_atom": 6, "cohesive_energy_eV_per_atom": 4.54, "band_gap_eV": 0.46, "gap_is_direct": true, "least_direct_gap_eV": 0.46, "density_g_per_cm3": 4.44, "volume_Å3_per_atom": 16.97, "magnetic_order": "antiferromagnetic", "kind_of_order_is_decided_in_this_method": true, "net_moment_μB_per_formula_unit": 0.0, "formation_energy_with_spin_orbit_eV_per_atom": -1.53, "band_gap_with_spin_orbit_eV": 0.37, "dimensions_of_bonding": 3, "is_polar": true, "nearest_neighbours_Å": {"Os–O": 1.75, "K–O": 2.61}, "neighbours": {"K1 and K2": "6 O at 2.61 to 2.66 Å [KO₆ octahedron, angles 76 to 110°]", "K3": "12 O at 2.78 to 3.19 Å [distorted KO₁₂ anticuboctahedron]", "K4 and K5": "9 O at 2.71 to 3.33 Å [more O from 3.98 Å]", "Os1 and Os2": "6 O at 1.75 to 2.17 Å [OsO₆ octahedron, uneven bonds, angles 71 to 105°]", "O1 and O8": "2 Os (1 at 1.91 and 1 at 2.17 Å) (92° apart) and 4 K at 2.75 to 3.14 Å", "O2, O5 and O7": "1 Os at 1.75 to 1.80 Å and 4 K at 2.61 to 3.33 Å", "O3": "1 Os at 1.80 Å and 4 K (1 at 2.61 and 3 at 2.95 to 3.15 Å)", "O4 and O6": "1 Os at 1.79 Å and 4 K (3 at 2.63 to 2.82 and 1 at 3.31 to 3.33 Å)", "O9": "2 Os at 2.01 Å (94° apart) and 4 K at 2.79 to 3.04 Å"}, "shortest_distances_of_other_pairs_Å": {"Os–Os": 2.94, "K–Os": 3.48, "K–K": 3.79}, "lowest_mixture_of_other_formulas": [{"formula": "K2OsO5", "space_group": "P6_3/m", "share_of_atoms": 0.533, "formation_energy_eV_per_atom": -1.501, "structure_is_from": "the Materials Project"}, {"formula": "K2OsO4", "space_group": "Amm2", "share_of_atoms": 0.467, "formation_energy_eV_per_atom": -1.574, "structure_is_from": "our own calculations"}], "energy_above_that_mixture_meV_per_atom": 6}, "structure": {"cell": {"a": 10.4, "b": 6.053, "c": 16.177, "beta": 91.56}, "sites": [["K", "2a", 0, 0, 0], ["K", "2b", 0, 0.0207, 0.5], ["K", "4c", 0.0045, 0.0216, 0.2501], ["K", "4c", 0.1657, 0.5199, 0.6318], ["K", "4c", 0.1661, 0.5049, 0.8663], ["Os", "4c", 0.1668, 0.5122, 0.1592], ["Os", "4c", 0.1709, 0.5215, 0.3412], ["O", "4c", 0.0335, 0.5057, 0.2603], ["O", "4c", 0.0795, 0.2915, 0.1091], ["O", "4c", 0.1044, 0.2917, 0.396], ["O", "4c", 0.0602, 0.7247, 0.1218], ["O", "4c", 0.1204, 0.7481, 0.3989], ["O", "4c", 0.1677, 0.9706, 0.6229], ["O", "4c", 0.1981, 0.0444, 0.9014], ["O", "4c", 0.23, 0.3081, 0.2411], ["O", "4c", 0.2351, 0.712, 0.2491]], "relaxed_in": "r²SCAN", "before_relaxation": {"source": "a guess, made by putting other elements into another crystal's structure, and relaxing or resizing it with learned potentials", "space_group": "C2", "cell": {"a": 10.439, "b": 6.028, "c": 16.495, "beta": 90.26}, "sites": [["K", "2a", 0, 0, 0], ["K", "2b", 0, 0.0174, 0.5], ["K", "4c", 0.0002, 0.013, 0.2502], ["K", "4c", 0.163, 0.5222, 0.6374], ["K", "4c", 0.1693, 0.5022, 0.8624], ["Os", "4c", 0.1654, 0.5061, 0.1625], ["Os", "4c", 0.1679, 0.515, 0.3375], ["O", "4c", 0.0324, 0.5158, 0.2508], ["O", "4c", 0.0842, 0.2855, 0.1125], ["O", "4c", 0.0895, 0.2903, 0.3868], ["O", "4c", 0.0929, 0.7399, 0.1151], ["O", "4c", 0.0976, 0.7446, 0.3881], ["O", "4c", 0.1795, 0.9982, 0.6142], ["O", "4c", 0.1844, 0.0026, 0.8881], ["O", "4c", 0.231, 0.3066, 0.249], ["O", "4c", 0.2368, 0.7092, 0.2501]]}}, "notes_on_the_results": {"notes": ["Through its 6 O, each Os shares a face with 1 Os. That count leaves out K.", "Another structure of this formula, one built by analogy with a form of K₄I₂O₉, in space group P1, lies 2 meV per atom above the crystal, which counts as a tie, and has nearly the same volume.", "Without a U, the gap in r²SCAN of a compound with moments on an open d shell can be several times too narrow."]}, "run_times": {"relaxation_and_ground_state": ["The learned potential PET-MAD, first guess at the structure, which DFT may not use (30 atoms): 10 s on 4 vCPUs (AMD EPYC).", "r²SCAN single point, 69 runs: from 14 s (30 atoms, 42 k-points, light settings) to 5.0 min (120 atoms, 24 k-points, spin-polarised, light settings) on 16 vCPUs (Intel Xeon), summing to 67 min.", "r²SCAN relaxation, 7 runs (spin-polarised): from 95 s (30 atoms, 42 k-points, 8 steps) to 6.0 min (60 atoms, 25 k-points, 12 steps) on 16 vCPUs (Intel Xeon), summing to 27 min.", "r²SCAN single point with band energies, 3 runs (60 atoms, spin-polarised): from 71 s (16 k-points, bands at 12 k-points) to 21 min (36 k-points, bands at 69 k-points) on 16 vCPUs (Intel Xeon), summing to 32 min.", "r²SCAN+SOC single point with band energies (60 atoms, 16 k-points, bands at 12 k-points): 5.2 min on 16 vCPUs (Intel Xeon).", "Together these used 35 vCPU-hours."]}}